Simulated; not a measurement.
{"formula": "LaFeRuGe2", "space_group": "I-4m2", "property": "electric field gradients and quadrupole couplings", "method": {"name": "r²SCAN", "program": "dft", "known_error": "In our tests on 74 crystals, none a known magnet or with a U, 83 quadrupole couplings lay typically 10% from the measured ones, but small ones can be far off, and in four salts with nearly degenerate d orbitals Fe's Mössbauer splittings were mostly 1.6 to 3 times too large."}, "notes": ["The gradients are for atoms at rest. Vzz is the tensor's principal value of largest size. A coupling is the size of eQVzz/h, for the isotope's tabulated quadrupole moment Q (Stone, IAEA, INDC(NDS)-0833, 2021).", "The remaining notes are on the crystal's structure and ground state.", "r²SCAN puts the magnetic metals Cr, Fe and Co too low in energy beside many of their compounds, so one that has been made can seem unstable, most of all where that element is among its competing phases.", "r²SCAN can give a metal moments that are too large, or that the real one lacks, and can choose the wrong order."], "caution": "Some of these results are doubtful; see the notes after them.", "values": {"sites": {"La": {"Vzz_1e21_V_per_m2": -7.73, "asymmetry": 0.05, "Vzz_axis": "along c", "isotope": "139La", "quadrupole_coupling_size_MHz": 38.5, "highest_NQR_line_MHz": 8.24}, "Fe": {"Vzz_1e21_V_per_m2": -1.86, "asymmetry": 0.72}, "Ru": {"Vzz_1e21_V_per_m2": -1.58, "asymmetry": 0.26, "isotope": "101Ru", "quadrupole_coupling_size_MHz": 17.5, "highest_NQR_line_MHz": 5.19}, "Ge": {"Vzz_1e21_V_per_m2": 8.57, "asymmetry": 0.09, "isotope": "73Ge", "quadrupole_coupling_size_MHz": 40.6, "highest_NQR_line_MHz": 6.76}}}, "structure": {"cell": {"a": 4.105, "c": 10.953}, "sites": [["La", "2a", 0, 0, 0], ["Fe", "2c", 0, 0.5, 0.25], ["Ru", "2d", 0, 0.5, 0.75], ["Ge", "4e", 0, 0, 0.3741]], "relaxed_in": "r²SCAN", "starting_structure": "a calculated one from the Alexandria database"}, "ground_state": {"method": "r²SCAN", "program": "dft", "energy_above_hull_meV_per_atom": 51, "magnetic_order": "antiferromagnetic"}, "notes_on_the_results": {"notes": ["At Fe, Ru and Ge, a coarser mesh of k-points may change the gradient by up to a quarter, or by 0.04 × 10²¹ V/m² where it is small.", "The gradients are those of the magnetic state, whose order, uneven filling of the orbitals or slight distortion can give a site a gradient or an asymmetry that the structure's symmetry forbids. Where it makes a site's atoms differ, the largest is given. Vzz runs from +7.56 to +8.57 at Ge. An NQR line leaves out the hyperfine field of that order, which would split it.", "The remaining notes are on the crystal's structure and ground state.", "In its magnetic order, a distortion strains the crystal by up to 0.4%, which is averaged out in the structure that is given."]}, "run_times": {"this_property": ["r²SCAN single point with electric field gradients, 2 runs (10 atoms, spin-polarised): 2.0 min (1,152 k-points) and 3.1 min (2,160 k-points) on 16 vCPUs (AMD EPYC)."]}}